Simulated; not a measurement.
{"formula": "Li2RuO4", "space_group": "P4_122", "property": "relaxed structure and formation energy", "method": {"name": "r²SCAN", "program": "dft", "known_error": "On oxides and halides in our tests, it missed measured formation enthalpies by 0.07 eV per atom and volumes by 1% on average. Its competing phases and elements may have used any of our builds. Put on one zero, their energies agreed within 0.13 meV per atom in nine of ten, but about one magnetic run in fifty ended in another state."}, "notes": ["A learned potential took the relaxation's first steps, and DFT finished it. No distortion of lower symmetry was looked for, except any that an order of spins or orbitals brings, so the crystal may be unstable against one.", "The hull is built from a list of measured and predicted phases of these elements, in the same method. Most of those were relaxed by a learned potential and then loosely by DFT, which in a few left the potential's cell as it was.", "In our tests the cohesive energies of 22 transition metals missed by 0.4 eV per atom on average, and a compound carries its elements' errors in proportion.", "A label such as Li1 counts that element's sites, in the structure's order.", "The formation energy is relative to bcc Li, hcp Ru and O₂ molecules.", "Without a U, r²SCAN can turn an insulating oxide or halide with moments into a metal.", "The calculation leaves out spin–orbit coupling, which is strong on Ru, and can change or remove the moments, and with them the order and any gap.", "r²SCAN can give a metal moments that are too large, or that the real one lacks, and can choose the wrong order."], "caution": "Some of these results are doubtful; see the notes after them.", "values": {"formation_energy_eV_per_atom": -1.52, "energy_above_hull_meV_per_atom": 44, "cohesive_energy_eV_per_atom": 4.49, "band_gap_eV": 0.0, "states_at_fermi_level_per_eV_per_atom": 0.18, "unenhanced_sommerfeld_coefficient_mJ_per_K2_per_mol_of_atoms": 0.42, "density_g_per_cm3": 4.1, "volume_Å3_per_atom": 10.36, "magnetic_order": "ferromagnetic", "kind_of_order_is_decided_in_this_method": true, "net_moment_μB_per_formula_unit": 2.0, "dimensions_of_bonding": 3, "is_polar": false, "nearest_neighbours_Å": {"Ru–O": 1.8, "Li–O": 1.95}, "neighbours": {"Li1": "6 O (2 at 2.02, 2 at 2.15 and 2 at 2.19 Å) [LiO₆ octahedron, angles 79 to 105°]", "Li2": "4 O at 1.95 Å [LiO₄ tetrahedron, angles 107 to 114°]", "Ru": "6 O (2 at 1.80, 2 at 1.91 and 2 at 2.06 Å) [RuO₆ octahedron, uneven bonds, angles 77 to 100°]", "O1": "1 Ru at 1.80 Å and 3 Li (1 at 1.95, 1 at 2.02 and 1 at 2.15 Å)", "O2": "2 Ru at 1.91 and 2.06 Å and 2 Li at 1.95 and 2.19 Å"}, "shortest_distances_of_other_pairs_Å": {"Li–Li": 2.85, "Li–Ru": 2.91, "Ru–Ru": 3.1}, "lowest_mixture_of_other_formulas": [{"formula": "Li3RuO4", "space_group": "P2/c", "share_of_atoms": 0.571, "formation_energy_eV_per_atom": -1.808, "structure_is_from": "the Materials Project"}, {"formula": "LiRuO3", "space_group": "Pnna", "share_of_atoms": 0.357, "formation_energy_eV_per_atom": -1.48, "structure_is_from": "our own calculations"}, {"formula": "O2", "space_group": "C2/m", "share_of_atoms": 0.071, "formation_energy_eV_per_atom": -0.028, "structure_is_from": "the Materials Project"}], "energy_above_that_mixture_meV_per_atom": 44}, "structure": {"cell": {"a": 5.953, "c": 8.187}, "sites": [["Li", "4a", 0, 0.2354, 0], ["Li", "4c", 0.2585, 0.2585, 0.375], ["Ru", "4b", 0.5, 0.2238, 0], ["O", "8d", 0.0291, 0.2693, 0.7399], ["O", "8d", 0.2714, 0.4816, 0.9801]], "relaxed_in": "r²SCAN", "before_relaxation": {"source": "a calculated one from the Alexandria database", "space_group": "P4_122", "cell": {"a": 6.045, "c": 8.372}, "sites": [["Li", "4a", 0, 0.2389, 0], ["Li", "4c", 0.2585, 0.2585, 0.375], ["Ru", "4b", 0.5, 0.2259, 0], ["O", "8d", 0.0304, 0.2693, 0.7393], ["O", "8d", 0.2725, 0.4828, 0.9787]]}}, "notes_on_the_results": {"notes": ["The states at the Fermi level are averaged over about 0.1 eV. Its bands overlap so little that this average may be what gives it most of them, so they and the Sommerfeld coefficient are only rough.", "Through its 6 O, Li1 shares edges with 2 Li and 4 Ru, and corners with 6 Li (Li–O–Li 114 to 122°). Through its 4 O, Li2 shares corners with 6 Li (Li–O–Li 114 to 122°) and 6 Ru. Through its 6 O, Ru shares edges with 4 Li and 2 Ru, and corners with 6 Li.", "Another structure of this formula, one built by analogy with a form of K₂RuO₄, in space group Cmcm, lies 91 meV per atom above the crystal.", "Any gap is under 0.05 eV, as the valence and conduction bands touch or nearly do."]}, "run_times": {"relaxation_and_ground_state": ["The learned potential PET-MAD, first guess at the structure, which DFT may not use (28 atoms): 14 s on 4 vCPUs (AMD EPYC).", "r²SCAN single point, 3 runs (28 atoms): from 25 s (36 k-points, spin-polarised) to 50 s (64 k-points, spin-polarised, light settings) on 4 vCPUs, summing to 1.7 min.", "r²SCAN single point, 8 runs (spin-polarised): from 16 s (56 atoms, 32 k-points, light settings) to 42 s (56 atoms, 96 k-points) on 16 vCPUs, summing to 3.8 min.", "r²SCAN relaxation, 3 runs (spin-polarised, 8 steps): from 57 s (28 atoms, 150 k-points) to 2.3 min (56 atoms, 5×5×5 k-mesh) on 16 vCPUs (Intel Xeon), summing to 4.5 min.", "r²SCAN single point with band energies, 4 runs (28 atoms, 294 k-points, spin-polarised): from 54 s (bands at 22 k-points) to 95 s (bands at 258 k-points) on 16 vCPUs (Intel Xeon), summing to 4.9 min.", "Together these used 3.7 vCPU-hours."]}}